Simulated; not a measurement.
{"formula": "KCaCuF6", "space_group": "Imma", "property": "orbital make-up of the electronic states", "method": {"name": "r²SCAN, with Löwdin's projections of the states", "program": "our DFT code", "known_error": "In our tests on 61 crystals, our DFT code and VASP agreed within 0.05 eV on a centre and 1 point on a share nine times in ten, but another choice of orbitals often changes a share by 10 to 60% of itself, and typically moves a centre by 0.1 eV, or by 0.3 for an early metal's d and 0.7 for a metal's p."}, "notes": ["Our DFT code projects the states on free atoms' orbitals, made orthogonal by Löwdin's method, and our own script averages over energy, so counts and shares are approximate.", "A shell's centre is the mean energy of the middle 80% of its filled states, over all its element's atoms, and its marks are the means around their 10% and 90% points. Its count includes its share of the bonds, so a formally empty shell has one too.", "What a shell has below the lowest energy that is counted, as in the 2s bands of N, O and F, is left out, so its count can be short.", "Energies are from the valence-band top, and states are counted down to −12 eV, or −17 for K 3p. A shell may have gaps between its marks, so its centre is a mean and needn't be a level. Weight in a distant band can pull a mark far out, and the centre too.", "The shares of the highest filled and the lowest empty state are means over any states that are degenerate with them. Those within 0.3 eV can differ, since a flatter band nearby can outweigh that state.", "The rest of the states lies in shells that aren't named, such as most elements' outer s, or in no orbital, as between the atoms. Most metals' empty p shells aren't projected on, so their neighbours' counts and shares take in part of that weight.", "The empty d shell of Ca is projected on for the shares, and not for the counts.", "The d shell of Ca is wide enough to take in part of the neighbours' states, so its weight in the filled states can be too high.", "The remaining notes are on the crystal's structure and ground state.", "r²SCAN can choose the wrong magnetic order, or give one to a crystal that really has none."], "caution": "The crystal's structure or ground state is in some doubt; see the notes after the results.", "values": {"filled_shells": {"K 3p": {"electrons_per_atom": 6.0, "centre_eV": -9.87, "lower_mark_eV": -9.9, "upper_mark_eV": -9.8}, "Cu 3d": {"electrons_per_atom": 8.7, "centre_eV": -3.5, "lower_mark_eV": -5.7, "upper_mark_eV": -1.0}, "F 2p": {"electrons_per_atom": 5.7, "centre_eV": -2.04, "lower_mark_eV": -4.7, "upper_mark_eV": -0.9}}, "shares_within_0.3_eV_of_the_valence_band_top_percent": {"F 2p": 71, "Cu 3d": 27, "the rest": 2}, "shares_within_0.3_eV_of_the_conduction_band_bottom_percent": {"Cu 3d": 60, "F 2p": 37, "the rest": 3}, "shares_of_the_highest_filled_state_percent": {"F 2p": 74, "Cu 3d": 24, "the rest": 2}, "shares_of_the_lowest_empty_state_percent": {"Cu 3d": 62, "F 2p": 34, "the rest": 3}}, "structure": {"cell": {"a": 7.473, "b": 7.163, "c": 9.757}, "sites": [["K", "4e", 0, 0.25, 0.6542], ["Ca", "4c", 0.25, 0.25, 0.25], ["Cu", "4a", 0, 0, 0], ["F", "4e", 0, 0.25, 0.0625], ["F", "4e", 0, 0.25, 0.3692], ["F", "16j", 0.1764, 0.0338, 0.8666]], "relaxed_in": "r²SCAN", "starting_structure": "a calculated one from the Alexandria database"}, "ground_state": {"method": "r²SCAN", "program": "our DFT code", "energy_above_hull_meV_per_atom": 26, "magnetic_order": "antiferromagnetic"}, "notes_on_the_results": {"notes": ["The highest energy at which K 3p holds most of the states is −9.79 eV, and the next band begins 2.80 eV above that.", "The remaining notes are on the crystal's structure and ground state.", "Without a U, the gap in r²SCAN of a compound with moments on an open d shell can be several times too narrow."]}, "run_times": {"this_property": ["Our DFT code, r²SCAN single point with density of states, 2 runs (18 atoms, 5×5×5 k-mesh, 11×11×11 k-mesh for the density of states, spin-polarised): 2.1 to 2.4 min each on 16 vCPUs (Intel Xeon).", "Of these, the runs added for the analysis of the shells (methods run: r²SCAN) used 34 vCPU-minutes.", "Of these, the runs added for the analysis of the band edges (methods run: r²SCAN) used 38 vCPU-minutes.", "A calculation may also rest on runs that weren't added for it."]}}